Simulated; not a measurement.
{"formula": "BaSrCo2O6", "space_group": "P-6m2", "property": "magnetocrystalline anisotropy and orbital moments", "method": {"name": "r²SCAN with spin–orbit coupling, by second variation with a local stand-in for r²SCAN's exchange–correlation kernel in the spins' response", "program": "dft", "known_error": "On insulators with first-row d³ or high-spin d⁵ ions in our tests, it missed the measured anisotropy by up to 0.35 meV per magnetic atom."}, "notes": ["These values belong to the calculated collinear order, which may well not be the real one, and another order would have others.", "The finest k-mesh has 3,136 points, with 79 empty bands and a smearing of 0.1 eV.", "An element's sites are numbered as they come in the structure.", "The remaining notes are on the crystal's structure and ground state.", "In our tests on oxides, the gap in r²SCAN with a U missed measured ones by 0.5 eV on average, and was about as often too wide as too narrow.", "r²SCAN+U can choose the wrong magnetic order, or give one to a crystal that really has none."], "caution": "Some of these results are doubtful; see the notes after them.", "values": {"anisotropy_constant_MJ_per_m3": null}, "structure": {"cell": {"a": 5.547, "c": 4.736}, "sites": [["Ba", "1a", 0, 0, 0], ["Sr", "1d", "1/3", "2/3", 0.5], ["Co", "2i", "2/3", "1/3", 0.2496], ["O", "3j", 0.5153, 0.4847, 0], ["O", "3k", 0.8172, 0.1828, 0.5]], "relaxed_in": "r²SCAN+U (U = 2.3 eV on Co)", "starting_structure": "a calculated one from the Materials Project"}, "ground_state": {"method": "r²SCAN+U", "program": "dft", "energy_above_hull_meV_per_atom": 21, "magnetic_order": "ferromagnetic", "kind_of_order_is_decided_in_this_method": false}, "notes_on_the_results": {"notes": ["None of the figures below is given as a value, since r²SCAN loses the gap that the crystal has in its ground state.", "Spin–orbit coupling is added to the collinear state by second variation. In r²SCAN the spin moments within atomic spheres are Co 0.77; O1 0.08 and 0.05; O2 0.05 μB. This calculation leaves out the U, so its moments and gap differ from the ground state's. The net spin moment gives μ₀M = 0.18 T.", "The easiest direction comes out as c. Spins along [210] cost 0.43 meV per magnetic atom more, and along b, the hardest, 0.46. The barrier between the first two is K = 1.09 MJ/m³, to within about 0.03 from the k-points and their smearing.", "Orbital moments within atomic spheres, in second variation, with the spins along c and then along [210], and positive where parallel to the atom's spin: Co 0.061 and 0.020; O1 0.003 and 0.003; O2 0.003 and 0.002 μB.", "The remaining notes are on the crystal's structure and ground state.", "The magnetic order is undecided, since the lowest states are too close to rank with confidence."]}, "run_times": {"this_property": ["r²SCAN single point with force-theorem magnetic anisotropy (10 atoms, 80 k-points, spin-polarised): 2.4 min on 4 vCPUs (AMD EPYC).", "r²SCAN single point with force-theorem magnetic anisotropy, 2 runs (10 atoms, 392 k-points, spin-polarised): 54 s and 3.5 min (3,136-point k-mesh for the non-self-consistent bands) on 16 vCPUs (AMD EPYC).", "pymatgen, Ewald sums of magnetic dipoles: 1 s on 4 vCPUs (AMD EPYC).", "Together these used 80 vCPU-minutes."]}}